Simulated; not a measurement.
{"formula": "LuCrO4", "space_group": "I4_122", "property": "refractive index and optical absorption", "method": {"name": "r²SCAN+U by independent particles, moved to HSE06's gap, without excitons, local fields, phonons or spin–orbit coupling", "program": "dft", "known_error": "We have no test on magnets, and in our tests on 54 other crystals with direct gaps over 1.2 eV, it missed the refractive index measured below the gap by 3% on average."}, "notes": ["r²SCAN puts lutetium's filled 4f level too high, so it may form the valence top here or mix into it, where a real crystal's doesn't.", "HSE06 can hold up moments and open a false gap in a compound that is really a metal, as many with one d electron or a mixed valence are.", "The onsets share the error of HSE06's gap. In our tests on 44 magnetic insulators of 3d metals, HSE06 missed the measured gap, mostly an edge of absorption, by 0.7 eV on average, and was usually too wide.", "Coordinates of k are in the reciprocal axes of the conventional cell.", "The remaining notes are on the crystal's structure and ground state.", "r²SCAN+U can choose the wrong magnetic order, or give one to a crystal that really has none.", "With a U, an order of the d orbitals can distort a crystal far more than it really does."], "caution": "Some of these results are doubtful; see the notes after them.", "values": {"refractive_index_at_long_wavelengths": 2.24, "electronic_permittivity": 5.01, "refractive_index_at_589_nm": 2.82, "refractive_index_at_589_nm_by_polarisation": {"across c": 2.82, "along c": 2.81}, "birefringence_at_long_wavelengths": 0.157, "birefringence_at_589_nm": 0.001, "abbe_number": null, "onset_of_direct_absorption_at_1_per_μm_eV": 2.27, "onset_above_band_gap_eV": 0.38, "onset_of_direct_absorption_at_10_per_μm_eV": 2.27, "direct_absorption_at_589_nm_per_μm": 0, "efficiency_of_an_ideal_solar_cell_0.5_μm_thick_by_direct_absorption_percent": 10.4}, "structure": {"cell": {"a": 7.002, "c": 6.172}, "sites": [["Lu", "4a", 0, 0, 0], ["Cr", "4b", 0, 0, 0.5], ["O", "16g", 0.0044, 0.6856, 0.9259]], "relaxed_in": "r²SCAN+U (U = 1 eV on Cr)", "starting_structure": "a measured one from the Crystallography Open Database"}, "ground_state": {"method": "r²SCAN+U", "program": "dft", "energy_above_hull_meV_per_atom": 0, "magnetic_order": "ferromagnetic"}, "notes_on_the_results": {"notes": ["Every transition is moved up by 1.65 eV, which makes the least direct gap 2.27 eV, as in HSE06. The band gap in HSE06 is 1.89 eV, and without phonons nothing is absorbed between the two.", "The transition across r²SCAN+U's least direct gap, at a point near k = (0.37, 0.33, 0.19), is weak: its Kane energy 2|p|²/m is 0.08 eV, as a mean over polarisations (0.12 across c and 0.00 along c). No transition at that point up to 3.0 eV higher has a mean Kane energy of 1 eV. But absorption is strong just above that gap, so the transition across the least direct gap doesn't describe the edge.", "Up to 9 eV, the mean ε₂, smoothed, has 5 peaks, of which the lowest in energy and the most prominent are 7.2 at 2.3 eV, 3.4 at 4.6 eV, 3.1 at 5.6 eV and 5.5 at 8.0 eV.", "The mean index doesn't rise from 656 nm to 486, where it is 2.52 and 1.13, so it has no Abbe number.", "Sunlight (AM1.5G) offers 17.2 mA/cm² above the band gap of 1.89 eV, of which a film 500 nm thick on a mirror, with no reflection at its front, absorbs 7.2 by direct transitions. With only the radiative loss of a perfect absorber with that gap, a film's efficiency would be 10.4%. With so indirect a gap a real film also absorbs with a phonon's help, as silicon does, and could be far more efficient. That is as uncertain as the absorption near the edge.", "The shift exceeds the gap that it corrects, so the strength of the absorption near the edge is uncertain. Where that absorption is strong, the index is uncertain too, even at long wavelengths. In a magnet one shift for all transitions is crude, and those within an ion's own shell, which colour many such crystals, are missing.", "The remaining notes are on the crystal's structure and ground state.", "The crystal's structure is within 0.1 Å of space group I4_1/amd.", "The crystal's relaxation began in space group I4_1/amd with 12 atoms in the primitive cell, and didn't keep that symmetry.", "Learned potentials relaxed some other structures of this formula and put them higher, and DFT didn't calculate them, so one may still be lower.", "In our tests on oxides of tetravalent or pentavalent Cr, so narrow a gap in r²SCAN with a U was typically a quarter of HSE06's. So it may be several times too narrow, though the only one that we could set against measurement was too wide."]}, "run_times": {"this_property": ["HSE06 single point with band energies (12 atoms, 45 k-points, bands at 7 k-points, spin-polarised): 52 s on 16 vCPUs (AMD EPYC).", "r²SCAN+U single point with independent-particle optics, 2 runs (12 atoms, 256 k-points, spin-polarised): 68 s (1 k-point for the optics, 36 empty bands) and 9.0 min (55 empty bands) on 4 vCPUs (AMD EPYC).", "Together these used 54 vCPU-minutes."]}}